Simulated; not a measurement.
{"formula": "ScInTe3", "space_group": "Cmc2_1", "property": "electric field gradients and quadrupole couplings", "method": {"name": "r²SCAN+rVV10", "program": "dft", "known_error": "In our tests on 74 crystals, 83 quadrupole couplings of various elements lay typically 10% from the measured ones, and within 25% four times in five, though small ones can be far off."}, "notes": ["The gradients are for atoms at rest. Vzz is the tensor's principal value of largest size. A coupling is the size of eQVzz/h, for the isotope's tabulated quadrupole moment Q (Stone, IAEA, INDC(NDS)-0833, 2021). A site's number counts its element's sites in the structure's order.", "Spin–orbit coupling is left out, which can move the gradients at and beside In and Te. In our tests it moved some heavy elements' by next to nothing, and Bi's in Bi₂Se₃ by over half.", "The remaining notes are on the crystal's structure and ground state.", "Without spin–orbit coupling, a narrow gap in r²SCAN+rVV10 of a compound of Sb, Te, Hg or Tl can be too wide as well as too narrow.", "With spin–orbit coupling a gap in r²SCAN+rVV10 is usually too narrow, so it needn't be nearer the real one than the gap without."], "caution": "Some of these results are doubtful; see the notes after them.", "structure": {"cell": {"a": 4.281, "b": 21.829, "c": 7.065}, "sites": [["Sc", "4a", 0, 0.1675, 0], ["In", "4a", 0, 0.3808, 0.0805], ["Te", "4a", 0, 0.0582, 0.7543], ["Te", "4a", 0, 0.2683, 0.2817], ["Te", "4a", 0, 0.3965, 0.6951]], "relaxed_in": "r²SCAN+rVV10", "starting_structure": "a calculated one from the Alexandria database"}, "values": {"sites": {"Sc": {"Vzz_1e21_V_per_m2": -0.72, "asymmetry": 0.89, "isotope": "45Sc", "quadrupole_coupling_size_MHz": 3.81, "highest_NQR_line_MHz": 0.748}, "In": {"Vzz_1e21_V_per_m2": -4.37, "asymmetry": 0.7, "Vzz_axis": "along c (towards a neighbouring Te)", "isotope": "115In", "quadrupole_coupling_size_MHz": 81.6, "highest_NQR_line_MHz": 13.1}, "Te1": {"Vzz_1e21_V_per_m2": -26.0, "asymmetry": 0.4}, "Te2": {"Vzz_1e21_V_per_m2": 22.5, "asymmetry": 0.29}, "Te3": {"Vzz_1e21_V_per_m2": 36.7, "asymmetry": 0.16}}}, "ground_state": {"method": "r²SCAN+rVV10", "program": "dft", "energy_above_hull_meV_per_atom": 14, "magnetic_order": "none"}, "notes_on_the_results": {"notes": ["By Löwdin's projections, In's p orbital along the axis of Vzz holds 0.63 electrons, and the two across it 0.58 each on average. These counts move charge from anions to cations, so they compare only between sites with like neighbours, and to about 0.03 electron. So small an imbalance says little about the gradient.", "Where the asymmetry is near 1, Vzz's sign and axis say little."]}, "run_times": {"this_property": ["r²SCAN+rVV10 single point with electric field gradients (10 atoms, 120 k-points): 28 s on 4 vCPUs (AMD EPYC).", "r²SCAN+rVV10 single point (10 atoms, 120 k-points): 83 s on 4 vCPUs (Intel Xeon).", "Together these used 7.4 vCPU-minutes."]}}